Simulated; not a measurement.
{"formula": "Ba2Ag3Al5", "space_group": "Ibam", "property": "Bader charges", "method": {"name": "r²SCAN, with Bader's analysis of the density", "program": "our DFT code", "known_error": "In our tests on over 100 crystals, our DFT code's and VASP's mean charges of an element differed by 0.01 e in the median, and by about 0.3 e at most, in perchlorates, where our DFT code's match a calculation with all the electrons."}, "notes": ["Sites are numbered by element in the order of the structure's list, and are given only where an element's atoms differ by 0.05 e or more.", "A Bader charge is not an oxidation state: in a salt it's usually smaller, and in an alloy it also counts how the atoms share the space.", "Our own script averages the atoms' charges, and gives any maximum of the density on a bond between two like atoms of a non-metal or metalloid to those atoms.", "Electrons between the atoms, as in an electride, count as an atom's unless the density has a maximum there."], "structure": {"cell": {"a": 11.37, "b": 12.916, "c": 6.442}, "sites": [["Ba", "8j", 0.2415, 0.1253, 0], ["Ag", "4a", 0, 0, 0.25], ["Ag", "8j", 0.1358, 0.3807, 0], ["Al", "4b", 0.5, 0, 0.25], ["Al", "8g", 0, 0.266, 0.25], ["Al", "8j", 0.1184, 0.8667, 0]], "relaxed_in": "r²SCAN", "starting_structure": "a calculated one from the Alexandria database"}, "values": {"mean_charges_e": {"Ba": 1.22, "Ag": -1.33, "Al": 0.31}, "charges_of_unlike_sites_e": {"Ag1": -0.98, "Ag2": -1.51, "Al1": 0.73, "Al2": 0.28, "Al3": 0.13}, "mean_basin_volumes_Å3": {"Ba": 26.6, "Ag": 29.0, "Al": 19.3}}, "ground_state": {"method": "r²SCAN", "program": "our DFT code", "energy_above_hull_meV_per_atom": 59, "magnetic_order": "none"}, "run_times": {"this_property": ["Our DFT code, r²SCAN single point with Bader charges (20 atoms, 256 k-points): 27 s on 16 vCPUs (AMD EPYC)."]}}